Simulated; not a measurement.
{"formula": "MoO3", "space_group": "P2_1/m", "property": "band gap", "method": {"name": "HSE06, without phonons or spin–orbit coupling, but for the values that name the coupling", "program": "dft", "known_error": "In our tests on 25 oxides of early transition metals to which it gave 2 to 4 eV, HSE06 missed the measured gap, mostly an edge of absorption, by 0.4 eV on average, and was usually too wide."}, "notes": ["HSE06's band edges were sought on its k-mesh, at points where the ground state's bands lie at or near their edges, and where its own levels pointed to a narrower gap. So a place that symmetry doesn't fix is usually taken from those bands, and is only rough.", "Coordinates of k are in the reciprocal axes of the conventional cell."], "caution": "The crystal's structure or ground state is in some doubt; see the notes after the results.", "structure": {"cell": {"a": 3.906, "b": 3.677, "c": 7.077, "beta": 103.55}, "sites": [["Mo", "2e", 0.1672, 0.25, 0.2102], ["O", "2e", 0.2275, 0.25, 0.4517], ["O", "2e", 0.5961, 0.25, 0.1778], ["O", "2e", 0.9438, 0.25, 0.8674]], "relaxed_in": "r²SCAN+rVV10", "starting_structure": "a calculated one from the Materials Project"}, "values": {"band_gap_eV": 3.29, "gap_type": "indirect", "valence_top_at": "zone-boundary point k = (0.5, 0.5, 0)", "conduction_bottom_at": "zone-boundary point k = (0, 0, 0.5)", "least_direct_gap_eV": 4.23, "least_direct_gap_at": "near k = (0.01, 0, 0.32)", "band_gap_with_spin_orbit_eV": 3.29}, "measured": ["Measured on MoO3 (α): band gap 3.0 eV (approximate, reported values vary from 2.7 to 3.2 eV).", "Measured on MoO3 (orthorhombic layered, Pnma): band gap 3.0 eV.", "Measured on MoO3 (orthorhombic alpha-MoO3, Pnma): band gap 3.2 eV.", "Measured on MoO3 (orthorhombic alpha-MoO3, Pnma): smallest direct gap 3.2 eV (nanostructure, diffuse reflectance spectroscopy)."], "ground_state": {"method": "r²SCAN+rVV10", "program": "dft", "energy_above_hull_meV_per_atom": 24, "band_gap_eV": 2.33, "magnetic_order": "none"}, "notes_on_the_results": {"notes": ["Spin–orbit coupling doesn't change the gap in r²SCAN on this structure, and so is taken not to change HSE06's.", "The remaining notes are on the crystal's structure and ground state.", "The crystal lies 24 meV per atom above another structure of this formula, in space group P2_1/c."]}, "run_times": {"this_property": ["HSE06 single point with band energies (8 atoms, 90 k-points, bands at 4 k-points): 43 s on 16 vCPUs (AMD EPYC).", "r²SCAN single point, 2 runs (8 atoms): 7 s (90 k-points) and 11 s (384 k-points) on 4 vCPUs (AMD EPYC).", "r²SCAN single point with band energies, 3 runs (8 atoms, 90 k-points): from 3 s (bands at 11 k-points) to 11 s (bands at 180 k-points) on 4 vCPUs (AMD EPYC), summing to 20 s.", "r²SCAN+SOC single point with band energies (8 atoms, 90 k-points, with a search for the band edges): 69 s on 16 vCPUs (AMD EPYC).", "Together these used 32 vCPU-minutes.", "Of these, the runs added for a study of the band edges with spin–orbit coupling used 21 vCPU-minutes."]}}